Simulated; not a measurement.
{"formula": "Rh2GeBi", "space_group": "Pmc2_1", "property": "orbital make-up of the electronic states", "method": {"name": "r²SCAN, with Löwdin's projections of the states", "program": "our DFT code", "known_error": "In our tests on 61 crystals, our DFT code and VASP agreed within 0.05 eV on a centre and 1 point on a share nine times in ten, but another choice of orbitals often changes a share by 10 to 60% of itself, and typically moves a centre by 0.1 eV, or by 0.3 for an early metal's d and 0.7 for a metal's p."}, "notes": ["Our DFT code projects the states on free atoms' orbitals, made orthogonal by Löwdin's method, and our own script averages over energy, so counts and shares are approximate.", "A shell's centre is the mean energy of the middle 80% of its filled states, over all its element's atoms, and its marks are the means around their 10% and 90% points. Its count includes its share of the bonds, so a formally empty shell has one too.", "Energies are from the Fermi level, and states are counted down to −12 eV, or −17 for Ge 4s, Ge 4p, Bi 6s and Bi 6p. A shell may have gaps between its marks, so its centre is a mean and needn't be a level. Weight in a distant band can pull a mark far out, and the centre too.", "Densities of states are of both spins, and are converged to about 5%, except beside narrow peaks and in dips. Those at the Fermi level are averaged over about 0.1 eV, so beside a steep edge they take in its tail.", "The rest of the states lies in shells that aren't named, such as most elements' outer s, or in no orbital, as between the atoms. Most metals' empty p shells aren't projected on, so their neighbours' counts and shares take in part of that weight.", "These states are calculated without spin–orbit coupling, which would split Bi 6p."], "values": {"filled_shells": {"Rh 4d": {"electrons_per_atom": 8.4, "centre_eV": -2.62, "lower_mark_eV": -4.7, "upper_mark_eV": -1.1}, "Ge 4s": {"electrons_per_atom": 1.5, "centre_eV": -8.95, "lower_mark_eV": -10.0, "upper_mark_eV": -4.3}, "Ge 4p": {"electrons_per_atom": 2.5, "centre_eV": -3.62, "lower_mark_eV": -6.2, "upper_mark_eV": -1.0}, "Bi 6s": {"electrons_per_atom": 1.7, "centre_eV": -11.58, "lower_mark_eV": -12.6, "upper_mark_eV": -6.5}, "Bi 6p": {"electrons_per_atom": 3.0, "centre_eV": -3.77, "lower_mark_eV": -6.1, "upper_mark_eV": -1.0}}, "states_at_the_fermi_level_per_eV_per_atom": 0.18, "mean_states_per_eV_per_atom_in_ranges_from_the_fermi_level": {"−1.5 to 0 eV": 0.78, "−0.3 to 0 eV": 0.21, "0 to 0.3 eV": 0.25, "0 to 1.5 eV": 0.38}, "shares_at_the_fermi_level_percent": {"Rh 4d": 53, "Ge 4p": 20, "Bi 6p": 16, "Bi 6s": 3, "Ge 4s": 3, "the rest": 5}, "states_at_the_fermi_level_per_eV_per_atom_of_its_element": {"Rh 4d": 0.19, "Ge 4s": 0.021, "Ge 4p": 0.14, "Bi 6s": 0.021, "Bi 6p": 0.12}}, "structure": {"cell": {"a": 3.755, "b": 6.697, "c": 5.78}, "sites": [["Rh", "2a", 0, 0.0914, 0], ["Rh", "2b", 0.5, 0.4683, 0.0304], ["Ge", "2a", 0, 0.3677, 0.7442], ["Bi", "2b", 0.5, 0.1591, 0.3386]], "relaxed_in": "r²SCAN", "starting_structure": "a calculated one from the Open Quantum Materials Database"}, "ground_state": {"method": "r²SCAN", "program": "our DFT code", "energy_above_hull_meV_per_atom": 81, "magnetic_order": "none"}, "notes_on_the_results": {"notes": ["Within 1.5 eV of the Fermi level the density of states, per eV and atom and averaged over about 0.1 eV, is highest (1.93) at −1.40 eV. Within 1.5 eV of the Fermi level it is lowest (0.18) at −0.05 eV."]}, "run_times": {"this_property": ["Our DFT code, r²SCAN single point with density of states (8 atoms, 360 k-points, 2,160-point k-mesh for the density of states): 69 s on 16 vCPUs (Intel Xeon)."]}}